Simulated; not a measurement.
{"formula": "CaNi2Al9", "space_group": "I4_1/amd", "property": "electric field gradients and quadrupole couplings", "method": {"name": "r²SCAN", "program": "our DFT code", "known_error": "In our tests on 74 crystals, 83 quadrupole couplings of various elements lay typically 10% from the measured ones, and within 25% four times in five, though small ones can be far off."}, "notes": ["The gradients are for atoms at rest. Vzz is the tensor's principal value of largest size. A coupling is the size of eQVzz/h, for the isotope's tabulated quadrupole moment Q (Stone, IAEA, INDC(NDS)-0833, 2021). A site's number counts its element's sites in the structure's order.", "The gradient at Ni is less sure than the known error says. In our repeats of gradients over 0.3 × 10²¹ V/m² that passed our other checks, our DFT code's and VASP's sizes differed by over a quarter at 17 of 48 sites of Ni and 12 of 44 of Ir, against 4% of all others."], "caution": "Some of these results are doubtful; see the notes after them.", "values": {"sites": {"Ca": {"Vzz_1e21_V_per_m2": -0.92, "asymmetry": 0.0, "isotope": "43Ca", "quadrupole_coupling_size_MHz": 0.905, "highest_NQR_line_MHz": 0.194}, "Ni": {"Vzz_1e21_V_per_m2": -0.62, "asymmetry": 0.09, "isotope": "61Ni", "quadrupole_coupling_size_MHz": 2.41, "highest_NQR_line_MHz": 1.21}, "Al1": {"Vzz_1e21_V_per_m2": -0.12, "asymmetry": 0.0, "Vzz_axis": "along c", "isotope": "27Al", "quadrupole_coupling_size_MHz": 0.438, "highest_NQR_line_MHz": 0.131}, "Al2": {"Vzz_1e21_V_per_m2": -1.15, "asymmetry": 0.25, "Vzz_axis": "at 44° to its shortest bond (to Ni)", "isotope": "27Al", "quadrupole_coupling_size_MHz": 4.08, "highest_NQR_line_MHz": 1.21}}}, "structure": {"origin_choice": 2, "cell": {"a": 10.607, "c": 6.811}, "sites": [["Ca", "4a", 0, 0.75, 0.125], ["Ni", "8d", 0, 0, 0.5], ["Al", "4b", 0, 0.25, 0.375], ["Al", "32i", 0.1223, 0.053, 0.1878]], "relaxed_in": "r²SCAN", "starting_structure": "a calculated one from the Alexandria database"}, "ground_state": {"method": "r²SCAN", "program": "our DFT code", "energy_above_hull_meV_per_atom": 33, "magnetic_order": "none"}, "notes_on_the_results": {"notes": ["By Löwdin's projections, Al1's p orbital along the axis of Vzz holds 0.79 electrons, and the two across it 0.73 each on average; Al2's p orbital along the axis of Vzz holds 0.81 electrons, and the two across it 0.74 each on average. These counts move charge from anions to cations, so they compare only between sites with like neighbours, and to about 0.03 electron. In our tests an imbalance of under 0.2 electron followed the gradient poorly.", "At Ca and Ni, a coarser mesh of k-points may change the gradient by up to a quarter, or by 0.04 × 10²¹ V/m² where it is small.", "The remaining notes are on the crystal's structure and ground state.", "Another structure of this formula, one built by analogy with a form of CaCo₂Al₉, in space group P6/mmm, lies 24 meV per atom below the crystal."]}, "run_times": {"this_property": ["Our DFT code, r²SCAN single point with electric field gradients, 2 runs (24 atoms): 12 s (256 k-points) and 18 s (500 k-points) on 16 vCPUs (Intel Xeon).", "Our DFT code, r²SCAN single point (24 atoms, 256 k-points): 23 s on 16 vCPUs (Intel Xeon).", "Together these used 14 vCPU-minutes."]}}